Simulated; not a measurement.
{"formula": "CaCu4Ga6", "space_group": "P-6m2", "property": "Bader charges", "method": {"name": "r²SCAN, with Bader's analysis of the density", "program": "our DFT code", "known_error": "In our tests on over 100 crystals, our DFT code's and VASP's mean charges of an element differed by 0.01 e in the median, and by about 0.3 e at most, in perchlorates, where our DFT code's match a calculation with all the electrons."}, "notes": ["Sites are numbered by element in the order of the structure's list, and are given only where an element's atoms differ by 0.05 e or more.", "A Bader charge is not an oxidation state: in a salt it's usually smaller, and in an alloy it also counts how the atoms share the space.", "Our own script averages the atoms' charges, and gives any maximum of the density on a bond between two like atoms of a non-metal or metalloid to those atoms.", "Electrons between the atoms, as in an electride, count as an atom's unless the density has a maximum there."], "values": {"mean_charges_e": {"Ca": 1.4, "Cu": -0.43, "Ga": 0.05}, "charges_of_unlike_sites_e": {"Cu1": -0.56, "Cu2": -0.38, "Ga1": 0.11, "Ga2": -0.01}, "mean_basin_volumes_Å3": {"Ca": 14.1, "Cu": 14.9, "Ga": 16.5}}, "structure": {"cell": {"a": 7.067, "c": 4.003}, "sites": [["Ca", "1a", 0, 0, 0], ["Cu", "1c", "1/3", "2/3", 0], ["Cu", "3k", 0.7896, 0.2104, 0.5], ["Ga", "3j", 0.5352, 0.4648, 0], ["Ga", "3k", 0.1989, 0.8011, 0.5]], "relaxed_in": "r²SCAN", "starting_structure": "a calculated one from the Alexandria database"}, "ground_state": {"method": "r²SCAN", "program": "our DFT code", "energy_above_hull_meV_per_atom": 48, "magnetic_order": "none"}, "run_times": {"this_property": ["Our DFT code, r²SCAN single point with Bader charges (11 atoms, 588 k-points): 52 s on 4 vCPUs (AMD EPYC)."]}}